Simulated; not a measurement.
{"formula": "ZrMnGe", "space_group": "Pnma", "property": "surface energy and work function", "of": {"face": "(1 0 1)", "termination": "ZrGe, with Zr at 0.29 Å beneath it as cut"}, "method": {"name": "r²SCAN on a slab", "program": "dft", "known_error": "In our r²SCAN tests on four faces of Fe and Ni, work functions were 0.25 to 1.0 eV too low, and Fe's mean surface energy matched measurement; other magnets' are untested."}, "notes": ["Those differ slightly, which adds to the error of any difference between the runs, and can by itself fail a check.", "The slab was started in the crystal's magnetic order, and no other was tried at the face.", "The surface stress is rough: in our test on one face of a metal, it went from 0.8 to 1.9 N/m with the mesh and the thickness.", "The moments are sizes, for each element's outermost atoms, however deep those lie. Each is within a sphere whose radius is about 0.4 of its atom's shortest bond, so a change in that bond at the face changes the value by that alone.", "The cut breaks 14.9 Zr–Ge (2.79 to 2.89 Å), 14.9 Zr–Mn (3.07 to 3.14 Å), 14.9 Zr–Zr (3.41 to 3.52 Å) and 5.0 Mn–Ge (2.58 Å) bonds per nm², for the two new faces together.", "The slab is bare and stoichiometric. A learned potential (PET-OMat) chose its cut and starting positions, from which r²SCAN relaxed it. A reconstruction may have been missed, and no other thickness was tried.", "The remaining notes are on the crystal's structure and ground state.", "A real form can lie above another if it is made at high pressure or temperature. DFT can also misrank two forms, as r²SCAN puts rutile above anatase, and hcp Co above bcc.", "r²SCAN can give a metal moments that are too large, or that the real one lacks, and can choose the wrong order.", "r²SCAN's large moments on Mn made several metals' volumes over 5% too large in our tests."], "caution": "The crystal's structure or ground state is in some doubt; see the notes after the results.", "structure": {"cell": {"a": 6.646, "b": 3.912, "c": 7.876}, "sites": [["Zr", "4c", 0.0257, 0.25, 0.1756], ["Mn", "4c", 0.1447, 0.25, 0.5606], ["Ge", "4c", 0.268, 0.25, 0.8712]], "relaxed_in": "r²SCAN", "starting_structure": "a calculated one from the Materials Project", "slab": {"atoms": 36, "thickness_A": 15.2, "surface_cell": {"a": 3.91, "b": 10.31, "gamma": 90.0}}}, "values": {"surface_energy_J_per_m2": 2.01, "work_function_eV": 3.59, "tensile_surface_stress_averaged_over_directions_N_per_m": 1.1, "outer_atoms_move_out_from_slab_middle_A": {"Zr": -0.15, "Ge": 0.04}, "moment_within_spheres_of_topmost_atoms_μB": {"Mn": 3.75}, "their_moment_within_spheres_in_the_crystal_μB": {"Mn": 3.46}}, "ground_state": {"method": "r²SCAN", "program": "dft", "energy_above_hull_meV_per_atom": 6, "magnetic_order": "antiferromagnetic"}, "notes_on_the_results": {"notes": ["The remaining notes are on the crystal's structure and ground state.", "The crystal lies 6 meV per atom above another structure of this formula, one built by analogy with a form of HfMnGe, in space group P-62m.", "Against the structure on which the magnetic orders were first compared, the lowest one's relaxation strains the crystal by up to 1.9% and shifts atoms by up to 0.09 Å."]}, "run_times": {"this_property": ["The learned potential PET-OMat, first guess at the structure, which DFT may not use (12 atoms): 10 s on 4 vCPUs (Intel Xeon).", "The learned potential PET-OMat, screening and relaxations of candidate slabs, 4 runs (at most 96 atoms): from 40 s (1 face) to 3.4 min (13 faces) on 16 vCPUs, summing to 5.5 min.", "r²SCAN relaxation in a fixed cell, 4 runs (spin-polarised, cell with vacuum): from 74 s (24 atoms, 50 k-points, 5 steps) to 6.9 min (48 atoms, 30 k-points, 6 steps) on 16 vCPUs, summing to 12 min.", "r²SCAN single point, 6 runs (spin-polarised): from 61 s (24 atoms, 630 k-points) to 10 min (36 atoms, 84 k-points, cell with vacuum) on 16 vCPUs, summing to 27 min.", "r²SCAN single point (12 atoms, 1,092 k-points, spin-polarised): 3.2 min on 4 vCPUs (AMD EPYC 9R45).", "r²SCAN single point (12 atoms, 1,134 k-points, spin-polarised): 20 min on 4 vCPUs (Intel Xeon 6975P-C).", "Together these used 13 vCPU-hours.", "These runs were for 4 cuts of its faces together."]}}